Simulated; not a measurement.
{"formula": "Zr3O3N2", "space_group": "Cmcm", "property": "effective masses", "method": {"name": "r²SCAN without spin–orbit coupling or phonons, as the bare bands' conductivity masses, averaged over each edge's carriers at 300 K", "program": "The DFT code and BoltzTraP2 26.3.1", "known_error": "In our tests against HSE06 with spin–orbit coupling, r²SCAN's mean masses were 8% off for the electrons of 12 semiconductors and 13% off for the holes of nine, which were mostly too light."}, "notes": ["A carrier's mass is the harmonic mean over directions.", "The distance to the next band is the least at one k-point, among the states within 0.1 eV of the edge.", "Coordinates of k are in the reciprocal axes of the conventional cell.", "The remaining notes are on the crystal's structure and ground state.", "The gap in r²SCAN is typically 20 to 30% too narrow, by our tests."], "values": {"electron_mass_mₑ": 0.98, "electron_masses_by_direction_mₑ": {"along a": 0.41, "along c": 3.0, "along b": 4.0}, "electron_density_of_states_mass_mₑ": 1.6, "effective_density_of_conduction_states_at_300_K_per_cm3": 5.1e+19, "conduction_bottom_at": "zone-boundary point k = (0, 1, 0)", "distance_to_the_next_conduction_band_eV": 0.0, "hole_mass_mₑ": 1.1, "hole_masses_by_direction_mₑ": {"along a": 0.47, "along c": 2.4, "along b": 4.3}, "hole_density_of_states_mass_mₑ": 2.8, "effective_density_of_valence_states_at_300_K_per_cm3": 1.2e+20, "valence_top_at": "near k = (0.23, 1, 0.06)", "distance_to_the_next_valence_band_eV": 0.02}, "structure": {"cell": {"a": 4.048, "b": 10.643, "c": 10.646}, "sites": [["Zr", "4c", 0, 0.1909, 0.25], ["Zr", "8f", 0, 0.1434, 0.5577], ["O", "4c", 0, 0.753, 0.25], ["O", "8f", 0, 0.0436, 0.1156], ["N", "8f", 0, 0.2987, 0.0789]], "relaxed_in": "r²SCAN", "starting_structure": "a calculated one from the Materials Project"}, "ground_state": {"method": "r²SCAN", "program": "dft", "energy_above_hull_meV_per_atom": 7, "magnetic_order": "none"}, "run_times": {"this_property": ["r²SCAN single point with band energies, 6 runs (16 atoms, 48 k-points): from 8 s (bands at 56 k-points) to 15 s (bands at 320 k-points) on 16 vCPUs (AMD EPYC), summing to 69 s.", "r²SCAN single point with band energies (16 atoms, 48 k-points, bands at 1 k-point): 7 s on 4 vCPUs (AMD EPYC).", "BoltzTraP2, band interpolation and Boltzmann transport (16 atoms, 6 bands, 633 irreducible k-points): 23 s on 4 vCPUs (AMD EPYC).", "Together these used 20 vCPU-minutes."]}}